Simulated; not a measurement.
{"formula": "ZnIn2SnP4", "space_group": "I-42m", "property": "point defect", "of": {"defect": "interstitial H"}, "method": {"name": "r²SCAN supercell at one k-point, searched from several starting structures in PBEsol, corrected for its size, and set against HSE06's band edges", "program": "VASP 6.6.1, with our DFT code for the band edges and the permittivity, and pydefect 0.10.1 for the correction", "known_error": "This sort of defect wasn't checked systematically, but donors' levels deeper than 0.1 eV were 0.4 eV from measured ones on average, and anion vacancies' 0.6 eV; formation energies were 0.5 eV off for Schottky and Frenkel pairs, nearly all in halides, and a like calculation of neutral oxygen vacancies was 0.8 eV off."}, "notes": ["Charges from +1 to −1 were calculated, in a supercell of 48 atoms whose images lie 10.8 Å apart. There, at one mean-value k-point, away from Γ, VASP relaxed ten defect structures with PBEsol, and then, with r²SCAN, the best at each charge that the defect held. A relaxation stops, often at its first step in the second functional, once it is predicted to gain under 4 meV more in the first or 8 meV in the second, and that gain is counted. One that runs out of steps may have up to 50 meV left. The size correction (after Kumagai and Oba) uses a static permittivity of 12.8.", "H₂ is taken as no richer than at 1000 K and 1 bar, and all else is at 0 K.", "Only its likeliest places were calculated, so a lower one may have been missed. Only the nearest neighbours are listed, so longer bonds may be left out."], "structure": {"cell": {"a": 5.775, "c": 11.587}, "sites": [["Zn", "2a", 0, 0, 0], ["In", "4d", 0, 0.5, 0.25], ["Sn", "2b", 0, 0, 0.5], ["P", "8i", 0.2401, 0.2401, 0.1189]], "relaxed_in": "r²SCAN", "starting_structure": "a calculated one, made by putting other elements into a structure from the Materials Project or the Crystallography Open Database and relaxing it with the learned potential PET-OMat"}, "values": {"host_band_gap_eV": 1.46, "stable_charges": [1, -1], "transition_levels": [{"charges": "+1/-1", "above_valence_band_eV": 1.18, "below_conduction_band_eV": 0.28}], "formation_energy_with_fermi_level_at_valence_band_top_eV": {"+1": 0.64, "-1": 3.0}, "formation_energy_with_fermi_level_in_mid_gap_eV": 1.37, "growth_for_these_energies": {"favours_the_defect": "most", "chemical_potentials_from_elements_at_0_K_eV": {"H": -0.71}, "in_equilibrium_with": ["H₂ gas at 1000 K and 1 bar"]}}, "ground_state": {"method": "r²SCAN", "program": "our DFT code", "energy_above_hull_meV_per_atom": 8, "magnetic_order": "none"}, "notes_on_the_results": {"notes": ["Aligned by the mean electrostatic potential, HSE06's valence-band top lies 0.26 eV below r²SCAN's, and its conduction-band bottom 0.12 eV above r²SCAN's, whose gap is 1.08 eV with the supercell's settings. These values leave out spin–orbit coupling, which narrows the ground state's gap by 0.03 eV. Unless it is said below, a deep level stays put while those edges move, so its depth changes by that edge's shift.", "The level (+1/−1) takes more than one electron at once (negative U), and there the charge 0 lies 0.27 eV higher by a hydrogen-like estimate.", "At a charge of +1, it has 1 P at 1.43 Å. At a charge of −1, it has 1 P at 1.43 Å, and one P atom has moved 0.8 Å towards it.", "H is bonded at −1 as it is at +1, so it isn't a hydride there, and the two electrons are on the host.", "The remaining notes are on the crystal's structure and ground state.", "At its size, the gap in r²SCAN is typically 20 to 40% too narrow, by our tests, and can be under half the real one."]}, "run_times": {"this_property": ["Our DFT code, r²SCAN single point (8 atoms, 75 k-points): 7 s on 4 vCPUs (AMD EPYC).", "Our DFT code, HSE06 single point with band energies (8 atoms, 75 k-points, bands at 3 k-points): 55 s on 16 vCPUs (AMD EPYC).", "Our DFT code, r²SCAN single point with band energies (8 atoms, 5×5×5 k-mesh, bands at 4 k-points): 8 s on 4 vCPUs (AMD EPYC).", "Our DFT code, r²SCAN DFPT Γ-point phonons, permittivity and Born charges with their ground state (8 atoms, 147 k-points, 8×8×8 k-mesh for the density and further k-points of its own for the field's response): 92 s on 16 vCPUs (AMD EPYC).", "pydefect, finite-size charge corrections, 10 runs: 2 to 3 s each on 4 vCPUs (AMD EPYC), summing to 27 s.", "Its runs, timed or not, include those on the perfect crystal, and any on an element, but not those behind its hull of competing phases."]}}